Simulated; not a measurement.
{"formula": "NiPd6Cu5", "space_group": "Cmmm", "property": "plasma frequency and Fermi velocity", "method": {"name": "r²SCAN", "program": "The DFT code and BoltzTraP2 26.3.1", "known_error": "In our tests on 28 metals, its plasma frequencies missed the measured ones by 13% in the median and were mostly too high, most of all in the magnets Fe and FeSn, at 1.7 and 2.6 times the measured."}, "notes": ["BoltzTraP2 interpolated the bands from 4048 irreducible k-points. The sums over the Fermi surface are at 300 K, without spin–orbit coupling. The plasma frequency is Drude's, unscreened. All electrons are taken to have one mean free path λ, which isn't calculated. Correlations that make electrons heavier are left out.", "These are the figures of the magnetic order that is given, and can change much with that order.", "The remaining notes are on the crystal's structure and ground state.", "r²SCAN can give a metal moments that are too large, or that the real one lacks, and can choose the wrong order."], "values": {"plasma_frequency_eV": 5.18, "rms_fermi_velocity_1e5_m_per_s": 6.7, "resistivity_times_mean_free_path_1e-16_ohm_m2": 14.1, "lowest_plasma_frequency_eV": 4.9, "highest_plasma_frequency_eV": 5.41, "resistivity_times_mean_free_path_along_best_axis_1e-16_ohm_m2": 12.8, "resistivity_times_mean_free_path_along_worst_axis_1e-16_ohm_m2": 15.9, "spin_polarisation_of_current_percent": 35}, "structure": {"cell": {"a": 4.235, "b": 12.669, "c": 5.919}, "sites": [["Ni", "2a", 0, 0, 0], ["Pd", "4l", 0, 0.5, 0.2494], ["Pd", "8n", 0, 0.1654, 0.249], ["Cu", "2d", 0, 0, 0.5], ["Cu", "4i", 0, 0.3324, 0], ["Cu", "4j", 0, 0.3328, 0.5]], "relaxed_in": "r²SCAN", "starting_structure": "a calculated one from the Alexandria database"}, "ground_state": {"method": "r²SCAN", "program": "dft", "energy_above_hull_meV_per_atom": 5, "magnetic_order": "ferromagnetic"}, "notes_on_the_results": {"notes": ["The plasma frequency is 5.41 eV along a, 5.22 along c and 4.90 along b, with a root mean square of 5.18.", "The resistivity times λ is 12.8 × 10⁻¹⁶ Ω m² along a, 14.0 along c and 15.9 along b, with a harmonic mean of 14.1.", "The mean plasma frequency is 4.26 eV for the majority spin and 2.94 eV for the minority spin, which add in squares. In these sums the two spins have 0.11 and 0.19 states per eV and atom, with root-mean-square velocities of 9.22 and 4.75 × 10⁵ m/s. With one relaxation time, the current's spin polarisation is 35%, in favour of the majority spin."]}, "run_times": {"this_property": ["r²SCAN single point with band energies, 26 runs (12 atoms, 576 k-points, spin-polarised): from 31 s (bands at 99 k-points) to 85 s (bands at 312 k-points) on 16 vCPUs (AMD EPYC), summing to 25 min.", "BoltzTraP2, band interpolation and Boltzmann transport, 4 runs (12 atoms, 22 bands): from 22 s (99 irreducible k-points) to 36 s (1,530 irreducible k-points) on 4 vCPUs (AMD EPYC), summing to 1.9 min.", "BoltzTraP2, band interpolation and Boltzmann transport (12 atoms, 22 bands, 4,048 irreducible k-points): 80 s on 32 vCPUs (Intel Xeon).", "Together these used 7.4 vCPU-hours."]}}